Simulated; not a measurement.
{"material": "amorphous Ge₁₇Se₅₀Te₃₃", "nominal_atomic_percent": {"Ge": 17.0, "Se": 50.0, "Te": 33.0}, "how_its_cells_were_made": "A learned potential (a NEP) cooled 6 melts of about 100 atoms (starting temperature 1200 K) at 0.7 K/ps, under 0.3 GPa, and another, PET-MAD, annealed them. VASP, in r²SCAN+rVV10 without spin, then relaxed each glass's atoms and volume at 0 K. The melts were cooled under a load, which was chosen to bring six trial glasses near their measured densities. So fast a quench leaves more disorder than a real glass has, and the composition may really crystallise or unmix.", "cell": "Number 6 of 6. One cell's values scatter about the glass's.", "atoms_in_the_cell": {"Ge": 17, "Se": 50, "Te": 33}, "structure": {"method": "A learned potential's quench, last relaxed in r²SCAN+rVV10 by our DFT code.", "cubic_cell_side_angstrom": 14.755, "positions_angstrom": {"Ge": [[7.86, 9.01, 14.08], [2.56, 2.13, 13.52], [12.41, 5.75, 9.83], [6.63, 10.99, 1.99], [0.45, 12.98, 1.48], [0.27, 2.91, 5.84], [10.28, 0.91, 13.9], [9.6, 0.22, 9.59], [2.71, 7.56, 1.46], [4.65, 1.93, 1.48], [7.38, 1.39, 11.85], [4.21, 8.89, 3.95], [13.5, 4.66, 3.8], [14.7, 10.47, 8.07], [10.78, 3.64, 1.53], [1.65, 0.36, 3.5], [14.37, 2.91, 9.43]], "Se": [[14.58, 6.17, 10.58], [5.93, 0.51, 10.16], [3.79, 0.42, 14.64], [0.99, 0.64, 5.79], [10.51, 0.88, 7.48], [2.82, 9.83, 2.24], [9.13, 2.32, 10.56], [13.14, 3.88, 1.55], [6.21, 3.13, 12.92], [1.93, 3.71, 0.41], [5.32, 12.96, 2.37], [6.51, 9.59, 3.96], [3.65, 1.63, 3.61], [2.09, 12.8, 3.19], [5.88, 12.17, 5.79], [10.11, 3.28, 14.03], [11.22, 0.08, 1.18], [4.2, 4.18, 0.81], [6.99, 1.83, 1.71], [13.62, 11.63, 4.91], [12.08, 3.48, 9.23], [8.12, 10.03, 11.93], [11.1, 6.49, 11.65], [12.52, 11.27, 8.54], [11.86, 6.95, 7.83], [8.24, 14.53, 13.38], [3.35, 7.3, 13.97], [1.06, 3.95, 7.84], [9.9, 9.66, 6.44], [7.58, 13.69, 9.33], [1.08, 12.93, 13.89], [0.48, 1.36, 12.72], [11.96, 0.55, 12.2], [14.46, 6.8, 14.18], [8.69, 3.45, 5.32], [13.48, 11.32, 1.61], [4.05, 6.62, 3.2], [1.08, 4.28, 4.07], [5.76, 9.64, 0.25], [11.04, 13.6, 10.93], [9.6, 9.38, 0.85], [0.79, 11.8, 6.3], [1.38, 10.64, 9.98], [3.22, 9.1, 6.05], [0.23, 3.87, 11.54], [0.4, 6.94, 1.69], [14.65, 0.54, 1.9], [12.69, 3.17, 5.48], [12.72, 6.9, 4.23], [14.2, 0.56, 9.25]], "Te": [[1.22, 8.67, 13.33], [13.81, 11.11, 12.25], [0.17, 8.11, 4.83], [6.81, 4.87, 4.56], [5.77, 9.46, 11.13], [0.1, 7.87, 7.59], [7.33, 5.63, 1.72], [8.84, 10.83, 8.52], [10.15, 1.58, 3.04], [9.03, 11.84, 1.55], [3.18, 11.43, 13.62], [5.94, 4.66, 8.65], [5.28, 6.68, 11.15], [3.19, 7.37, 9.44], [12.2, 9.63, 10.48], [9.99, 5.99, 2.2], [7.4, 14.36, 3.0], [4.03, 3.17, 11.59], [4.94, 3.18, 6.54], [8.38, 7.7, 6.14], [12.4, 13.84, 4.58], [9.51, 5.75, 7.87], [1.54, 14.67, 10.62], [4.56, 6.78, 7.11], [12.21, 12.08, 14.32], [8.7, 6.21, 10.74], [4.26, 13.0, 11.64], [7.69, 6.46, 13.58], [10.12, 13.54, 6.04], [3.0, 12.49, 9.02], [4.71, 14.24, 6.69], [6.2, 10.63, 7.85], [6.93, 1.34, 6.6]]}}, "density": {"method": "The volume that VASP's r²SCAN+rVV10 gave after the learned potential's quench.", "known_error": "It was about 4% under the measured density in 32 chalcogenide glasses and films.", "g_per_cm3": 4.86}, "thermal_conductivity": {"method": "Calculated by the harmonic theory of Allen and Feldman, in r²SCAN+rVV10 without spin, by our plane-wave PAW DFT code. That relaxed the cell's atoms again at its volume, to 0.003 eV/Å, and found its force constants by perturbation theory, at 300 eV and Γ. They were interpolated to 4×4×4 wavevectors. The long-ranged forces of the Born charges are left out in this cell, where the filled and empty levels at that k-point, which may be a defect's, lie within 0.5 eV, and the levels there are smeared by 0.05 eV. A mode's diffusivity sums its couplings to the others by the heat flux, and we gave that sum's delta function a Gaussian's standard deviation of 0.32 meV, which is four spacings of the lower half of the modes. The modes have Bose–Einstein statistics, and the structure is frozen at every temperature. Anharmonicity, the long free paths of sound waves, any electrons' heat and a film's interfaces are left out.", "known_error": "It usually reads low, and it failed its check on changes. For about 35 chalcogenide glasses and films at room temperature, it gave a median of about 0.75 of the measured value, and 0.6 to 1.15 for eight in ten. Most bulk selenides read about 0.7, as did Ge₂Sb₂Te₅, the best-measured film, while one laboratory's films and two Te-rich glasses mostly read high. It followed the changes among bulk Ge–Ga–Se glasses, but among like tellurides it did worse than assuming none. Other temperatures are unchecked, and many such glasses soften or crystallise below 600 K.", "cautions": ["Some of these results are doubtful; see the notes after them."], "at_300_k_w_per_m_k": 0.132, "along_x_y_and_z_at_300_k_w_per_m_k": [0.118, 0.127, 0.152], "by_temperature_w_per_m_k": {"100 K": 0.124, "150 K": 0.129, "200 K": 0.131, "250 K": 0.132, "300 K": 0.132, "400 K": 0.133, "500 K": 0.133, "600 K": 0.133}, "notes_on_the_results": {"cautions": ["In this cell, some interpolated modes away from Γ are imaginary, and are left out."]}}, "run_times": ["r²SCAN+rVV10 relaxation, perturbation theory and Allen–Feldman sums in our DFT code (100 atoms): 1,652 s on 16 vCPUs (Intel Xeon)."]}